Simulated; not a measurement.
{"formula": "La3Ir2Pt2Ge4", "space_group": "Immm", "property": "Bader charges", "method": {"name": "r²SCAN, with Bader's analysis of the density", "program": "our DFT code", "known_error": "In our tests on over 100 crystals, our DFT code's and VASP's mean charges of an element differed by 0.01 e in the median, and by about 0.3 e at most, in perchlorates, where our DFT code's match a calculation with all the electrons."}, "notes": ["Sites are numbered by element in the order of the structure's list, and are given only where an element's atoms differ by 0.05 e or more.", "A Bader charge is not an oxidation state: in a salt it's usually smaller, and in an alloy it also counts how the atoms share the space.", "Our own script averages the atoms' charges, and gives any maximum of the density on a bond between two like atoms of a non-metal or metalloid to those atoms.", "Electrons between the atoms, as in an electride, count as an atom's unless the density has a maximum there.", "The values leave out spin–orbit coupling."], "values": {"mean_charges_e": {"La": 1.64, "Ir": -0.88, "Pt": -1.32, "Ge": -0.13}, "charges_of_unlike_sites_e": {"La1": 1.6, "La2": 1.66, "Ge1": -0.52, "Ge2": 0.26}, "mean_basin_volumes_Å3": {"La": 21.0, "Ir": 21.1, "Pt": 26.1, "Ge": 18.0}}, "structure": {"cell": {"a": 4.194, "b": 4.314, "c": 25.332}, "sites": [["La", "2a", 0, 0, 0], ["La", "4j", 0.5, 0, 0.3532], ["Ir", "4i", 0, 0, 0.2498], ["Pt", "4j", 0.5, 0, 0.0992], ["Ge", "4i", 0, 0, 0.4503], ["Ge", "4j", 0.5, 0, 0.1981]], "relaxed_in": "r²SCAN", "starting_structure": "a calculated one from the Open Quantum Materials Database"}, "ground_state": {"method": "r²SCAN", "program": "our DFT code", "energy_above_hull_meV_per_atom": 0, "magnetic_order": "none"}, "run_times": {"this_property": ["Our DFT code, r²SCAN single point with Bader charges (11 atoms, 400 k-points): 56 s on 4 vCPUs (AMD EPYC)."]}}